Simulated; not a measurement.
{"formula": "BaCa2Pd", "space_group": "Cmcm", "property": "Bader charges", "method": {"name": "r²SCAN, with Bader's analysis of the density", "program": "our DFT code", "known_error": "In our tests on over 100 crystals, our DFT code's and VASP's mean charges of an element differed by 0.01 e in the median, and by about 0.3 e at most, in perchlorates, where our DFT code's match a calculation with all the electrons."}, "notes": ["A Bader charge is not an oxidation state: in a salt it's usually smaller, and in an alloy it also counts how the atoms share the space.", "Our own script averages the atoms' charges, and gives any maximum of the density on a bond between two like atoms of a non-metal or metalloid to those atoms.", "Electrons between the atoms, as in an electride, count as an atom's unless the density has a maximum there."], "values": {"mean_charges_e": {"Ba": 0.83, "Ca": 0.83, "Pd": -2.48}, "mean_basin_volumes_Å3": {"Ba": 38.1, "Ca": 27.8, "Pd": 51.3}}, "structure": {"cell": {"a": 4.253, "b": 13.734, "c": 9.931}, "sites": [["Ba", "4c", 0, 0.0761, 0.25], ["Ca", "8f", 0, 0.3438, 0.0716], ["Pd", "4c", 0, 0.7529, 0.25]], "relaxed_in": "r²SCAN", "starting_structure": "a calculated one from the Alexandria database"}, "ground_state": {"method": "r²SCAN", "program": "our DFT code", "energy_above_hull_meV_per_atom": 39, "magnetic_order": "none"}, "run_times": {"this_property": ["Our DFT code, r²SCAN single point with Bader charges (8 atoms, 324 k-points): 29 s on 4 vCPUs (AMD EPYC)."]}}